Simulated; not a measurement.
{"formula": "NaAg2AcCl6", "space_group": "R3", "property": "orbital make-up of the electronic states", "method": {"name": "r²SCAN+rVV10, with Löwdin's projections of the states", "program": "our DFT code", "known_error": "In our tests on 61 crystals, our DFT code and VASP agreed within 0.05 eV on a centre and 1 point on a share nine times in ten, but another choice of orbitals often changes a share by 10 to 60% of itself, and typically moves a centre by 0.1 eV, or by 0.3 for an early metal's d and 0.7 for a metal's p."}, "notes": ["Our DFT code projects the states on free atoms' orbitals, made orthogonal by Löwdin's method, and our own script averages over energy, so counts and shares are approximate.", "A shell's centre is the mean energy of the middle 80% of its filled states, over all its element's atoms, and its marks are the means around their 10% and 90% points. Its count includes its share of the bonds, so a formally empty shell has one too.", "Energies are from the valence-band top, and states are counted down to −12 eV, or −17 for Ac 6d and Cl 3p. A shell may have gaps between its marks, so its centre is a mean and needn't be a level. Weight in a distant band can pull a mark far out, and the centre too.", "The shares of the highest filled and the lowest empty state are means over any states that are degenerate with them. Those within 0.3 eV can differ, since a flatter band nearby can outweigh that state.", "The d shell of Ac is wide enough to take in part of the neighbours' states, so its weight in the filled states can be too high.", "The f shell of Ac is empty in the free atom, so its count is mixed in from other states, and its weight in the filled states depends much on the projection.", "The values leave out spin–orbit coupling.", "The remaining notes are on the crystal's structure and ground state.", "r²SCAN+rVV10 puts Cu's and Ag's filled d levels too high, so such a compound's gap is typically 1 to 2 eV too narrow, and can close."], "caution": "Some of these results are doubtful; see the notes after them.", "structure": {"cell": {"a": 6.957, "c": 19.047}, "sites": [["Na", "3a", 0, 0, 0], ["Ag", "3a", 0, 0, 0.1981], ["Ag", "3a", 0, 0, 0.6932], ["Ac", "3a", 0, 0, 0.499], ["Cl", "9b", 0.0238, 0.6765, 0.2665], ["Cl", "9b", 0.0438, 0.3511, 0.7643]], "relaxed_in": "r²SCAN+rVV10", "starting_structure": "a calculated one from the Alexandria database"}, "values": {"filled_shells": {"Ag 4d": {"electrons_per_atom": 9.9, "centre_eV": -1.92, "lower_mark_eV": -3.6, "upper_mark_eV": -0.6}, "Ac 6d": {"electrons_per_atom": 1.5, "centre_eV": null, "lower_mark_eV": null, "upper_mark_eV": -2.1}, "Ac 5f": {"electrons_per_atom": 0.4, "centre_eV": -2.66, "lower_mark_eV": -4.0, "upper_mark_eV": -1.2}, "Cl 3p": {"electrons_per_atom": 5.5, "centre_eV": -2.85, "lower_mark_eV": -4.0, "upper_mark_eV": -1.2}}, "shares_within_0.3_eV_of_the_valence_band_top_percent": {"Ag 4d": 52, "Cl 3p": 45, "Ac 6d": 1, "Ac 5f": 1, "the rest": 1}, "shares_within_0.3_eV_of_the_conduction_band_bottom_percent": {"Cl 3p": 5, "Ac 6d": 1, "the rest": 94}, "shares_of_the_highest_filled_state_percent": {"Ag 4d": 51, "Cl 3p": 47, "Ac 5f": 1, "the rest": 1}, "shares_of_the_lowest_empty_state_percent": {"Cl 3p": 3, "the rest": 96}}, "ground_state": {"method": "r²SCAN+rVV10", "program": "our DFT code", "energy_above_hull_meV_per_atom": 87, "magnetic_order": "none"}, "notes_on_the_results": {"notes": ["Part of Ac 6d lies far down, among the s bands, which pull its lower mark down to −15.0 eV, and can pull its centre too, which comes out at −5.54 eV, so neither is given as a value.", "The rest of the states lies in shells that aren't named, such as most elements' outer s, or in no orbital, as between the atoms. At the conduction-band bottom it is so large that the named shells are a poor description. Most metals' empty p shells aren't projected on, so their neighbours' counts and shares take in part of that weight.", "The remaining notes are on the crystal's structure and ground state.", "The crystal's relaxation began in space group P1 with 10 atoms in the primitive cell, and ended within 0.03 Å of the higher symmetry of space group R3."]}, "run_times": {"this_property": ["Our DFT code, r²SCAN+rVV10 single point with density of states (10 atoms, 100 k-points, 900-point k-mesh for the density of states): 53 s on 16 vCPUs (AMD EPYC)."]}}